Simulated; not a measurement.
{"title": "Oxidant's insertion, on α-cristobalite SiO₂(101) with 4.9 single silanols per nm²: first SnMe(NMe₂)₃ binds at O–H and loses NMe₂ as HNMe₂; and in this step O₃ enters the grafted atom's bond to Me", "sort": "oxidant's insertion", "process": "Steps of this sort occur in a co-reactant's half-cycle of atomic layer deposition. These molecules and this surface are one of many combinations that were calculated for comparison, and need not be a working process.", "equation": "O–SnMe(NMe₂)₂* + O₃ → O–Sn(NMe₂)₂(OOOMe)*", "notation": "A star marks what is bound to the surface. The atoms before a grafted atom count the surface's hydrogens that its ligands have taken, and it may be bonded to more. Me is methyl and NMe₂ is dimethylamido.", "surface": "α-cristobalite SiO₂(101) with 4.9 single silanols per nm², carrying the product of O–H* + SnMe(NMe₂)₃ → O–SnMe(NMe₂)₂* + HNMe₂. Its Sn atom is bonded to one O of the face's own", "molecules": ["SnMe(NMe₂)₃, tris(dimethylamido)(methyl)tin", "O₃, ozone"], "series": [{"series": "on α-cristobalite SiO₂(101) with 4.9 single silanols per nm²: first MMe(NMe₂)₃ binds at O–H and loses NMe₂ as HNMe₂; and in this step O₃ enters the grafted atom's bond to Me", "what_changes": "the central atom M", "here": "Sn"}], "method": {"slab": "The slab was cut from the bulk crystal, with two sheets of tetrahedra. Its lowest layers are held at the bulk's places, and their cut bonds are capped with H. Its top was annealed with the learned potential PET-MAD-S 1.6, and r²SCAN+rVV10 then chose among several forms. The cell has r²SCAN+rVV10's own lattice constants. For this record DFT relaxed all but the 40 held atoms of the slab's 134 (SnSi₃₂C₅H₃₀N₂O₆₄), in a periodic cell of 12.86 by 12.86 Å at 99° (1.63 nm²) that is 27.5 Å high.", "dft": "Plane-wave PAW DFT in our DFT code, with a cutoff of 540 eV (around which the plane waves fade out), the Γ point alone, Gaussian smearing of 0.01 eV and a dipole correction. Each gas is one molecule in a box, at the same cutoff. Structures were converged on r²SCAN+rVV10's own forces, to 0.03 eV/Å unless a doubt says otherwise, by our optimiser, in which a learned potential only chooses the next point. Each energy is then a single point with a search for lower electronic states, magnetic ones included. The values in HSE06-D3(BJ), rev-vdW-DF2 and RPBE are such single points on r²SCAN+rVV10's structures, and not those methods' own minima or saddles. RPBE has no dispersion term, so can put a state that dispersion binds, as it does a large adsorbed molecule, far too high.", "search": "Paths were searched with the potential PET-MAD (PET-MAD-S 1.6, learned from r²SCAN without spin), with D3(BJ) added. From 1 choice of reacting atoms it relaxed 160 poses with the bonds half made, tried to climb from 18 of them to saddles, and drove the bonds from 52 other starts, and found 0 paths. A second learned potential made 130 further searches for saddles and relaxed 200 poses of the adsorbed gas. The path that is given began as the second potential's proposal. 2 of the lowest paths were then tried in DFT. The record gives one that runs downhill from the gas if there is one, and otherwise the lowest, preferring those without side reactions. Each saddle has a negative curvature in DFT, and was followed down on both sides. A lower path, or another reaction altogether, may exist. Any barrier between the gas and the path's start wasn't searched for in DFT.", "clusters": "A value “on a cluster” is the slab's in HSE06-D3(BJ), plus the named method's less HSE06-D3(BJ)'s on CH8N2O4Sn, which is cut from each structure around the reacting atoms, with H on its 5 cut bonds. A gas is its own cluster. Those runs are our DFT code's, all-electron and scalar-relativistic, with the functionals in x2c-TZVPPall with added diffuse functions, and with no counterpoise correction. CCSD(T) is on restricted Hartree–Fock orbitals, with a frozen core and frozen natural orbitals, in x2c-TZVPPall, and MP2 adds the step to x2c-QZVPPall with diffuse functions, without extrapolating. Whatever the cluster leaves out, such as most of a molecule's binding by dispersion, stays the hybrid's.", "zero_point_terms": "They are harmonic, from the vibrations of 11 atoms at and around the reacting bonds, with all the others held. Each is for r²SCAN+rVV10's own states, and needn't suit a method whose value is between others."}, "known_errors": ["This sort of step hasn't been checked against measurements. Where 17 of our saddles' energies from the gas were set against experiments, mostly for small molecules on silicon and metals, r²SCAN+rVV10 was off by 0.38 eV on average (70% of their mean size), and too low in 16. On the same structures the error was 0.30 eV (55%) in rev-vdW-DF2, 0.28 eV (51%) in RPBE.", "In 97 random steps of this kind, searched with one potential, a second search with twice the tries found a path more than 0.1 eV lower, or one with no barrier, in 16, where barriers averaged 0.9 eV. Three slower ones hadn't ended, and neither search can find a mechanism that wasn't among its routes.", "On our structures, mostly of non-metals, VASP's single points repeated 133 of r²SCAN+rVV10's barriers to 0.008 eV on average (1% of their mean size), and 159 reaction energies to 0.012 eV (1%). A finer k-mesh moved such values by under 0.01 eV on average (under 1%), and by 0.17 eV at most.", "Energies are electronic ones, extrapolated to no smearing, with no zero-point, thermal or entropy terms and no spin–orbit coupling. They hold for this slab and coverage, and the slab's size wasn't varied for this case."], "doubts": ["Ozone is partly a diradical, which one determinant describes poorly, so its barriers are less sure than the others'.", "Some of these results are doubtful; see the notes after them."], "reacting_bonds": {"site_and_mechanism": "with an end oxygen going to each atom", "bonds_to_form": ["Sn112–O135", "C113–O137"], "bonds_to_break": ["Sn112–C113"]}, "outcome": "One saddle was found on the path.", "values": [{"quantity": "barrier", "definition": "The energy of the saddle less that of the path's start.", "eV": {"r²SCAN+rVV10": 1.03, "CCSD(T) on a cluster": null, "HSE06-D3(BJ)": 1.25, "rev-vdW-DF2": 0.94, "RPBE": 1.0, "ωB97M-V on a cluster": null}, "agreement": "The slab's 3 methods with dispersion span 0.31 eV, or 30% of r²SCAN+rVV10's value.", "zero_point_term_to_add_eV": {"r²SCAN+rVV10": -0.06}}, {"quantity": "saddle's energy from the gas", "definition": "The energy of the saddle less that of the reactants apart. It's negative where the saddle lies below the gas's level.", "eV": {"r²SCAN+rVV10": -0.24, "CCSD(T) on a cluster": null, "HSE06-D3(BJ)": 0.44, "rev-vdW-DF2": 0.07, "RPBE": 0.78, "ωB97M-V on a cluster": null}, "agreement": "The slab's 3 methods with dispersion disagree on the sign, and span 0.68 eV, or 283% of r²SCAN+rVV10's value. RPBE, without dispersion, has the opposite sign to r²SCAN+rVV10.", "zero_point_term_to_add_eV": {"r²SCAN+rVV10": -0.01}}, {"quantity": "reverse barrier", "definition": "The energy of the saddle less that of the path's end.", "eV": {"r²SCAN+rVV10": 2.24, "CCSD(T) on a cluster": null, "HSE06-D3(BJ)": 2.77, "rev-vdW-DF2": 2.22, "RPBE": 2.14, "ωB97M-V on a cluster": null}, "agreement": "The slab's 3 methods with dispersion span 0.55 eV, or 25% of r²SCAN+rVV10's value.", "zero_point_term_to_add_eV": {"r²SCAN+rVV10": -0.16}}, {"quantity": "adsorption energy, with the surface already a radical", "definition": "The energy of the path's start less that of the reactants apart. In that state the surface already has unpaired spins, so the gas isn't merely adsorbed. Only places near the reacting sites were searched.", "eV": {"r²SCAN+rVV10": -1.26, "CCSD(T) on a cluster": null, "HSE06-D3(BJ)": -0.81, "rev-vdW-DF2": -0.87, "RPBE": -0.22, "ωB97M-V on a cluster": null}, "agreement": "The slab's 3 methods with dispersion agree on the sign, and span 0.45 eV, or 36% of r²SCAN+rVV10's value. RPBE, without dispersion, has the same sign as r²SCAN+rVV10.", "zero_point_term_to_add_eV": {"r²SCAN+rVV10": 0.05}}, {"quantity": "reaction energy", "definition": "The energy of the path's end less that of the reactants apart. It's negative where the step releases energy. The product is the minimum in which this path ends, and may not be the lowest.", "eV": {"r²SCAN+rVV10": -2.48, "CCSD(T) on a cluster": null, "HSE06-D3(BJ)": -2.33, "rev-vdW-DF2": -2.16, "RPBE": -1.36, "ωB97M-V on a cluster": null}, "agreement": "The slab's 3 methods with dispersion agree on the sign, and span 0.32 eV, or 13% of r²SCAN+rVV10's value. RPBE, without dispersion, has the same sign as r²SCAN+rVV10.", "zero_point_term_to_add_eV": {"r²SCAN+rVV10": 0.15}}], "rate_constants": {"about": "log₁₀ of rates in s⁻¹ over one saddle at one site, by harmonic transition-state theory. Each takes its method's energies, and r²SCAN+rVV10's quantum vibrations of the atoms that the zero-point terms cover, with those under 50 cm⁻¹ raised to that. The spread is that of the methods with dispersion. It isn't the whole error, since tunnelling, other paths, anharmonic motion and the other atoms' entropy are left out. None is given where a barrier is too low for the theory, or from a molecule that the method binds by under 3kT. They haven't been checked against measurements, and aren't rates of growth or etching.", "tables": [{"of": "From the gas over the saddle. It's for a free site and an ideal gas at 1 Torr, and holds while adsorbed molecules mostly desorb again. None is given where they would mostly fill the site.", "rates": [{"celsius": 100, "log10_per_second": {"r²SCAN+rVV10": null, "HSE06-D3(BJ)": -4.9, "rev-vdW-DF2": 0.2, "RPBE": -9.4}}, {"celsius": 200, "log10_per_second": {"r²SCAN+rVV10": null, "HSE06-D3(BJ)": -3.5, "rev-vdW-DF2": 0.5, "RPBE": -7.1}}, {"celsius": 300, "log10_per_second": {"r²SCAN+rVV10": 3.4, "HSE06-D3(BJ)": -2.6, "rev-vdW-DF2": 0.7, "RPBE": -5.6}, "spread_in_decades": 6.0}, {"celsius": 400, "log10_per_second": {"r²SCAN+rVV10": 3.2, "HSE06-D3(BJ)": -1.9, "rev-vdW-DF2": 0.9, "RPBE": -4.4}, "spread_in_decades": 5.1}]}, {"of": "From the path's start over the saddle. The molecule can desorb instead, so this doesn't rank gases by how readily they react.", "rates": [{"celsius": 100, "log10_per_second": {"r²SCAN+rVV10": -0.5, "HSE06-D3(BJ)": -3.5, "rev-vdW-DF2": 0.7, "RPBE": -0.1}, "spread_in_decades": 4.2}, {"celsius": 200, "log10_per_second": {"r²SCAN+rVV10": 2.4, "HSE06-D3(BJ)": -0.1, "rev-vdW-DF2": 3.3, "RPBE": 2.6}, "spread_in_decades": 3.4}, {"celsius": 300, "log10_per_second": {"r²SCAN+rVV10": 4.2, "HSE06-D3(BJ)": 2.2, "rev-vdW-DF2": 5.0, "RPBE": 4.4}, "spread_in_decades": 2.8}, {"celsius": 400, "log10_per_second": {"r²SCAN+rVV10": 5.5, "HSE06-D3(BJ)": 3.8, "rev-vdW-DF2": 6.1, "RPBE": null}, "spread_in_decades": 2.3}]}, {"of": "Backwards from the path's end over the saddle.", "rates": [{"celsius": 100, "log10_per_second": {"r²SCAN+rVV10": -15.2, "HSE06-D3(BJ)": -22.3, "rev-vdW-DF2": -14.9, "RPBE": -13.8}, "spread_in_decades": 7.4}, {"celsius": 200, "log10_per_second": {"r²SCAN+rVV10": -9.1, "HSE06-D3(BJ)": -14.7, "rev-vdW-DF2": -8.9, "RPBE": -7.9}, "spread_in_decades": 5.8}, {"celsius": 300, "log10_per_second": {"r²SCAN+rVV10": -5.1, "HSE06-D3(BJ)": -9.7, "rev-vdW-DF2": -4.9, "RPBE": -4.1}, "spread_in_decades": 4.8}, {"celsius": 400, "log10_per_second": {"r²SCAN+rVV10": -2.2, "HSE06-D3(BJ)": -6.2, "rev-vdW-DF2": -2.1, "RPBE": -1.4}, "spread_in_decades": 4.1}]}]}, "notes": ["Where two minima follow each other on the path, the saddle between them wasn't located. They can differ in conformation or in bonding.", "A separate search over sites and conformers found no product of this equation alone that lies more than 0.05 eV below this path's.", "CCSD(T) on a cluster gave no energy for the arriving gas, the path's start and the saddle. A closed shell or a doublet on the cluster can't stand for the slab's spin.", "rev-vdW-DF2's values are less sure, since the program warned of the saddle (changed order).", "RPBE's values are less sure, since the program warned of the saddle (changed order).", "ωB97M-V on a cluster gave no energy for the arriving gas, the path's start and the saddle. A closed shell or a doublet on the cluster can't stand for the slab's spin."], "states": {"about": "All of these are r²SCAN+rVV10's, unless a key names another method. An atom's number is its place in the cell, and a bonded neighbour is any atom within about 1.3 times the sum of the covalent radii, which at a saddle can be a mere contact. Energies count from the surface before the step, with any arriving gas far away. An imaginary wavenumber is from DFT's curvature along a direction that the optimiser's model gave, so its size is a lower limit. Stiff vibrations are the harmonic ones above 1300 cm⁻¹, of the atoms around the reacting bonds alone. Atoms' moments are Hirshfeld's. A slab's gap and edges are those of the whole thin slab at its k-points, surface states and underside included, so they aren't the material's own. Where a molecule has no bound empty level, its LUMO is a state of its box. The dipole is the whole cell's, and is positive where its positive end is on top.", "in_order": [{"state": "the surface before the step", "is": "a minimum", "lengths_Å": {"Sn112–C113": 2.13}, "stiff_vibrations_per_cm": [1450, 1452, 3046, 3144, 3156], "bonded_neighbours_Å": {"Sn112": "O98 1.96, N118 2.05, N127 2.05, C113 2.13", "C113": "H114 1.09, H115 1.09, H116 1.09, Sn112 2.13"}, "bader_charges_e": {"Sn112": 2.07, "C113": -0.4}, "gap_eV": {"r²SCAN+rVV10": 4.27, "HSE06-D3(BJ)": 5.18}, "band_edges_from_the_vacuum_eV": {"r²SCAN+rVV10": {"highest_filled": -5.52, "lowest_empty": -1.25}, "HSE06-D3(BJ)": {"highest_filled": -6.19, "lowest_empty": -1.01}}, "dipole_e_Å": 0.89}, {"state": "the arriving gas", "is": "a molecule of O₃", "bonded_neighbours_Å": {"O135": "O136 1.27", "O137": "O136 1.27"}, "bader_charges_e": {"O135": -0.1, "O137": -0.1}, "moments_muB": {"molecule": 0.0, "O135": 0.34, "O137": -0.34}, "homo_lumo_gap_eV": {"r²SCAN+rVV10": 2.37, "HSE06-D3(BJ)": 4.42}}, {"state": "the path's start", "is": "a minimum", "energy_eV": -1.26, "lengths_Å": {"Sn112–O135": 2.24, "C113–O137": 3.08, "Sn112–C113": 2.12}, "stiff_vibrations_per_cm": [1444, 1447, 3045, 3149, 3159], "bonded_neighbours_Å": {"Sn112": "O98 2.02, O135 2.24, N127 2.08, N118 2.18, C113 2.12", "C113": "H114 1.09, H115 1.09, H116 1.09, Sn112 2.12", "O135": "O136 1.38, Sn112 2.24", "O137": "O136 1.31"}, "bader_charges_e": {"Sn112": 2.2, "C113": -0.4, "O135": -0.49, "O137": -0.31, "sum over the atoms from the gas": -0.71}, "moments_muB": {"cell": 0.0, "N118": 0.62, "O136": -0.37, "O137": -0.3, "O135": -0.18}, "gap_eV": {"r²SCAN+rVV10": 1.68, "HSE06-D3(BJ)": 2.68}, "dipole_e_Å": 0.42}, {"state": "intermediate 1", "is": "a minimum", "energy_eV": -1.24, "lengths_Å": {"Sn112–O135": 2.27, "C113–O137": 3.01, "Sn112–C113": 2.13}, "other_bonds_since_the_reactants": "Sn112–O137 formed"}, {"state": "the saddle", "is": "a saddle", "energy_eV": -0.24, "lengths_Å": {"Sn112–O135": 2.2, "C113–O137": 2.71, "Sn112–C113": 2.45}, "angles_deg": {"C113–Sn112–O135": 82, "Sn112–C113–O137": 49}, "imaginary_wavenumber_per_cm": 215, "stiff_vibrations_per_cm": [1382, 1419, 3081, 3243, 3259], "bonded_neighbours_Å": {"Sn112": "O98 1.97, O137 2.15, O135 2.20, N127 2.08, N118 2.10, C113 2.45", "C113": "H115 1.08, H114 1.08, H116 1.08, Sn112 2.45", "O135": "O136 1.36, Sn112 2.20", "O137": "O136 1.37, Sn112 2.15"}, "bader_charges_e": {"Sn112": 2.3, "C113": -0.24, "O135": -0.45, "O137": -0.43, "sum over the atoms from the gas": -0.82}, "moments_muB": {"cell": 2.0, "C113": 0.43, "N118": 0.32, "O137": 0.31, "O136": 0.29}, "gap_eV": {"r²SCAN+rVV10": 0.57, "HSE06-D3(BJ)": 0.94}, "dipole_e_Å": 0.57}, {"state": "the path's end", "is": "a minimum", "energy_eV": -2.48, "lengths_Å": {"Sn112–O135": 2.03, "C113–O137": 1.43, "Sn112–C113": 3.65}, "stiff_vibrations_per_cm": [1428, 1456, 1492, 3030, 3127, 3138], "bonded_neighbours_Å": {"Sn112": "O98 1.95, O135 2.03, N118 2.04, N127 2.06", "C113": "H115 1.09, H114 1.09, H116 1.09, O137 1.43", "O135": "O136 1.44, Sn112 2.03", "O137": "C113 1.43, O136 1.43"}, "bader_charges_e": {"Sn112": 2.28, "C113": 0.48, "O135": -0.6, "O137": -0.59, "sum over the atoms from the gas": -1.25}, "gap_eV": {"r²SCAN+rVV10": 3.79, "HSE06-D3(BJ)": 4.91}, "dipole_e_Å": 0.43}]}, "structures": {"about": "Positions in Å of the reacting groups and the atoms that hold them, with the vacuum along +z. The slab is periodic in its plane, so two bonded atoms may be printed a cell apart. The minima and saddles are r²SCAN+rVV10's.", "the path's start": "O98 1.31 11.24 13.93; Sn112 0.76 11.47 15.86; C113 -1.36 11.47 15.68; H114 -1.79 11.46 16.68; H115 -1.66 10.57 15.14; H116 -1.67 12.35 15.13; N118 2.30 9.96 16.19; N127 1.60 13.36 16.03; O135 0.81 11.43 18.09; O136 0.45 10.14 18.43; O137 0.19 9.42 17.37", "the saddle": "O98 1.36 11.34 13.81; Sn112 1.30 11.38 15.77; C113 -1.08 11.98 15.66; H114 -1.44 11.87 16.67; H115 -1.49 11.31 14.93; H116 -0.85 12.99 15.33; N118 3.04 10.26 16.10; N127 1.78 13.38 16.11; O135 0.73 10.75 17.80; O136 0.09 9.62 17.38; O137 0.13 9.58 16.01", "the path's end": "O98 1.18 11.32 13.85; Sn112 1.76 11.37 15.71; C113 -1.11 9.17 15.23; H114 -1.45 10.21 15.13; H115 -1.84 8.57 15.78; H116 -0.94 8.75 14.24; N118 3.37 10.14 15.92; N127 2.03 13.39 16.02; O135 0.15 11.15 16.93; O136 0.06 9.74 17.16; O137 0.16 9.12 15.87"}, "notes_on_the_results": {"doubts": ["In the path's start the surface's own atoms have moments of 0.8 μB in all, where they had almost none. So an electron has already passed, or a bond has opened, and any value that counts from that state isn't from the unreacted gas.", "The total spin changes between intermediate 1 and the saddle. The crossing between the spin states wasn't calculated, and may lie higher or slow the step.", "The total spin changes between the saddle and the path's end. The crossing between the spin states wasn't calculated, and may lie higher or slow the step.", "The single point of the saddle has a force of 0.85 eV/Å, where the run that made its structure had 0.02.", "The program warned of the electronic state or energy of the saddle (changed order, unconfirmed state)."]}, "run_times": ["search for the lowest product with the learned potential PET-MAD and D3(BJ), 2 runs (137 to 144 atoms): 518 to 894 s each on 16 vCPUs (AMD EPYC, Intel Xeon).", "first guesses at the step's saddles with the learned potential PET-MAD and D3(BJ), 2 runs (137 to 144 atoms): 550 to 712 s each on 16 vCPUs (AMD EPYC).", "relaxations with a learned potential, and not DFT, 3 runs (134 to 137 atoms): 12 to 59 s each on one shared H100.", "checks of the proposed structures with the learned potential PET-MAD and D3(BJ), 3 runs (137 to 144 atoms): 35 to 499 s each on 8 vCPUs (AMD EPYC, Intel Xeon).", "r²SCAN+rVV10 relaxation in our DFT code, with the learned potential PET-MAD choosing the steps, 12 runs (112 to 137 atoms): 32 to 846 s each on 16 vCPUs (AMD EPYC, Intel Xeon).", "r²SCAN+rVV10 single point in our DFT code, with a search for lower electronic states, 16 runs (112 to 137 atoms): 43 to 567 s each on 16 vCPUs (AMD EPYC, AMD EPYC 9755, Intel Xeon, Intel Xeon 6975P-C).", "r²SCAN+rVV10 relaxation of a molecule in our DFT code, with the learned potential PET-MAD choosing the steps (32 atoms): 41 s on 16 vCPUs (Intel Xeon).", "r²SCAN+rVV10 single point of a molecule in our DFT code, with a search for lower electronic states (32 atoms): 67 s on 16 vCPUs (Intel Xeon).", "search for the step's paths with the learned potential PET-MAD and D3(BJ) (137 atoms): 16,741 s on 16 vCPUs (AMD EPYC).", "searches for saddles and their ends with a learned potential, and not DFT, 3 runs (137 atoms): 32 to 660 s each on one shared H100.", "turning groups about their bonds, with no energies: 3 s on 4 vCPUs (AMD EPYC).", "r²SCAN+rVV10 relaxation of a molecule in our DFT code, with the learned potential PET-MAD choosing the steps, 2 runs (3 atoms): 18 to 55 s each on 8 vCPUs (AMD EPYC).", "r²SCAN+rVV10 single point of a molecule in our DFT code, with a search for lower electronic states, 2 runs (3 atoms): 31 to 55 s each on 8 vCPUs (AMD EPYC).", "r²SCAN+rVV10 search for saddles and their ends in our DFT code, with the learned potential PET-MAD choosing the steps (137 atoms): 9,814 s on 16 vCPUs (Intel Xeon).", "rev-vdW-DF2 single point of a molecule in our DFT code, with a search for lower electronic states (3 atoms): 19 s on 8 vCPUs (AMD EPYC).", "RPBE single point of a molecule in our DFT code, with a search for lower electronic states (3 atoms): 10 s on 8 vCPUs (AMD EPYC).", "HSE06-D3(BJ) single point of a molecule in our DFT code, with a search for lower electronic states (3 atoms): 12 s on 8 vCPUs (AMD EPYC).", "rev-vdW-DF2 single point in our DFT code, with a search for lower electronic states (134 atoms): 70 s on 16 vCPUs (Intel Xeon).", "RPBE single point in our DFT code, with a search for lower electronic states (134 atoms): 53 s on 16 vCPUs (Intel Xeon).", "HSE06-D3(BJ) single point in our DFT code, with a search for lower electronic states (134 atoms): 15 s on one H100.", "rev-vdW-DF2 single points on 3 structures in our DFT code, with a search for lower electronic states (137 atoms): 554 s on 16 vCPUs (AMD EPYC 9755).", "RPBE single points on 3 structures in our DFT code, with a search for lower electronic states (137 atoms): 354 s on 16 vCPUs (Intel Xeon).", "HSE06-D3(BJ) single points on 3 structures in our DFT code, with a search for lower electronic states (137 atoms): 62 s on one H100.", "r²SCAN+rVV10 force constants by finite differences in our DFT code, 4 runs (134 to 137 atoms): 820 to 5,750 s each on 16 vCPUs (Intel Xeon, Intel Xeon 6975P-C).", "r²SCAN+rVV10 force constants by finite differences in our DFT code (3 atoms): 103 s on 8 vCPUs (AMD EPYC).", "single points of a molecule or a capped cluster in HSE06-D3(BJ), ωB97M-V, r²SCAN+rVV10, in a triple-zeta basis, in our DFT code, 2 runs (13 to 16 atoms): 24 to 33 s each on 8 vCPUs (Intel Xeon).", "CCSD(T) of a molecule or a capped cluster in a triple-zeta basis, with MP2 in a quadruple-zeta one, in our DFT code (13 atoms): 93 s on 8 vCPUs (Intel Xeon).", "CCSD(T) of a molecule or a capped cluster in a triple-zeta basis, with MP2 in a quadruple-zeta one, in our DFT code (16 atoms): 104 s on 16 vCPUs (Intel Xeon 6975P-C)."]}